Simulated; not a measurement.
{"formula": "Co2FeAl", "space_group": "P4/mmm", "property": "phonon-limited electrical resistivity", "method": {"name": "Harmonic phonons and their coupling to each spin's electrons by linear response in PBEsol, without spin–orbit coupling, and then the Boltzmann equation with the spins held in the ground state's order, whose result our own script scales to the converged plasma energies", "program": "dft", "known_error": "It leaves out magnons and disorder of the spins, and in our tests it gave 0.24 to 0.79 times the measured resistivities of seven magnets that are ordered at 300 K, and Fe's current a polarisation of 21%, against 77% measured in a film (arXiv:2412.20531)."}, "notes": ["The mesh of phonons stands for a supercell 11 Å wide.", "The resistivity that is given without an axis is the inverse of the conductivity's mean over directions, any mean free path is a mean too, and each plasma energy a root mean square.", "The current is shared between the spins by Ziman's formula, as if only phonons scattered, and no collision flipped a spin.", "Magnons and disorder of the spins are left out. They add to the resistivity and mix the two spins' currents, the more so the nearer the ordering temperature is, which isn't calculated here.", "A magnet's phonons are interpolated plainly, with no correction from the mesh for the Fermi surface, which can put λ a fifth or more off.", "These numbers are for spins that are held in order, which can itself make directions differ. If the real crystal orders only below 300 K, or not at all, then at 300 K its current isn't polarised, and any disordered moments may scatter more than the phonons do.", "It's in PBEsol since we don't run r²SCAN's linear response on magnets.", "The remaining notes are on the crystal's structure and ground state.", "r²SCAN puts the magnetic metals Cr, Fe and Co too low in energy beside many of their compounds, so one that has been made can seem unstable, most of all where that element is among its competing phases.", "r²SCAN can give a metal moments that are too large, or that the real one lacks, and can choose the wrong order."], "caution": "Some of these results are doubtful; see the notes after them.", "structure": {"cell": {"a": 3.983, "c": 2.865}, "sites": [["Co", "2e", 0, 0.5, 0.5], ["Fe", "1a", 0, 0, 0], ["Al", "1c", 0.5, 0.5, 0]], "relaxed_in": "r²SCAN", "starting_structure": "a calculated one from the Open Quantum Materials Database"}, "values": {"resistivity_300K_microohm_cm": 9.1, "resistivity_by_axis_300K_microohm_cm": {"a": 9.5, "c": 8.3}, "current_weighted_mean_free_path_300K_nm": 16, "currents_spin_polarisation_towards_the_majority_percent": 72, "largest_size_of_that_polarisation_along_any_direction_percent": 75, "carriers_by_spin": {"majority": {"plasma_energy_eV": 4.0, "states_at_fermi_level_per_eV_per_atom": 0.23, "electron_phonon_coupling_lambda": 0.15, "transport_electron_phonon_coupling": 0.17}, "minority": {"plasma_energy_eV": 1.4, "states_at_fermi_level_per_eV_per_atom": 0.15, "electron_phonon_coupling_lambda": 0.1, "transport_electron_phonon_coupling": 0.12}}}, "ground_state": {"method": "r²SCAN", "program": "dft", "energy_above_hull_meV_per_atom": 31, "magnetic_order": "ferromagnetic"}, "notes_on_the_results": {"notes": ["The values aren't for the structure given, but for the one to which it relaxes again in PBEsol, where its volume is 2.1% smaller. The moments within its atoms' spheres are 10% below the ground state's, and its net moment is 4.83 μB per formula unit, against the ground state's 5.01.", "Any mean free path isn't scaled to the converged plasma energies, and its convergence wasn't checked. With an eighth of the points on the mesh for the Fermi surface, the resistivity differs by up to 4%. For any spin that carries much of the current, the full mesh's density of states is within 3% of the converged one. The phonons' own mesh wasn't refined. At q = (0.5, 0, 0), q = (0.5, 0, 0.5), q = (0.5, 0.5, 0) and q = (0.5, 0.5, 0.5) in the reciprocal axes of the cell that is given, where a distortion would double the primitive cell, the phonons are merely interpolated, so an instability there could be missed.", "The remaining notes are on the crystal's structure and ground state.", "The crystal lies 31 meV per atom above another structure of this formula, one from the Materials Project in space group Fm-3m."]}, "run_times": {"this_property": ["PBEsol single point (4 atoms, 180 k-points, spin-polarised): 4 s on 4 vCPUs (Intel Xeon).", "PBEsol relaxation (4 atoms, 784 k-points, spin-polarised, 6 steps): 11 s on 4 vCPUs (Intel Xeon).", "PBEsol relaxation (4 atoms, 4,608 k-points, spin-polarised, 4 steps): 8 s on 16 vCPUs (AMD EPYC).", "PBEsol DFPT electron–phonon coupling with its ground state and Boltzmann resistivity (4 atoms, 972 k-points, 36-point q-mesh, 18,432-point fine k- and q-mesh, spin-polarised): 17 min on 60 vCPUs (Intel Xeon).", "Together these used 17 vCPU-hours."]}}